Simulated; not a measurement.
{"series": "Exchange of Cp in MCp3 with NH3, in the gas", "what_changes": "the central atom, M", "about": "These values are gathered from the members' own records, and the series may have further members that aren't given here. A pair of members is compared in the methods that have both. The methods disagree on it if two put it in opposite orders, each by more than any stated margin, and it's otherwise too close to tell if one is within that margin. Signs are counted likewise. A percentage is null where the mean size is within the margin. Agreement between methods doesn't show that they're right.", "quantities": [{"quantity": "the reaction's enthalpy at 298 K, in kJ/mol", "methods_and_checks": ["Single points, in Gaussian bases, on PBE0-D3(BJ) structures, with shared vibrational and spin–orbit terms. CCSD(T) is in a triple-zeta basis, with MP2's correction to quadruple zeta. A member may never have been made. The check that follows covers only the members that are marked as within it. On 30 measured exchange enthalpies (nearly all the mean, per ligand, of replacing all of a centre's halides, methyls or hydrides with HF or water), ωB97M-V is off by a mean of 5 kJ/mol (11%), and passes the marks that were set beforehand."], "members": [{"member": "ScCp3", "ωB97M-V": 16.3, "PBE0-D3(BJ)": 17.4, "r²SCAN-D4": 15.4, "ωB97M(2)": 20.2, "CCSD(T)": 13.7}, {"member": "YCp3", "ωB97M-V": 89.1, "PBE0-D3(BJ)": 86.1, "r²SCAN-D4": 83.1, "ωB97M(2)": 91.3, "CCSD(T)": 86.0}, {"member": "LaCp3", "ωB97M-V": 134.2, "PBE0-D3(BJ)": 130.3, "r²SCAN-D4": 128.6, "ωB97M(2)": 137.7, "CCSD(T)": 130.9}], "agreement": {"margin": 4.0, "all methods": {"on_each_member's_sign": {"agree": 3, "disagree": 0}, "on_each_pair's_order": {"agree": 3, "disagree": 0}}, "PBE0-D3(BJ) against ωB97M-V": {"on_each_member's_sign": {"agree": 3, "disagree": 0}, "on_each_pair's_order": {"agree": 3, "disagree": 0}, "mean_difference": -1.93, "mean_absolute_difference_as_percent_of_the_mean_size": 3.3, "mean_absolute_difference_in_changes_between_members_as_percent_of_their_mean_size": 4.2}, "r²SCAN-D4 against ωB97M-V": {"on_each_member's_sign": {"agree": 3, "disagree": 0}, "on_each_pair's_order": {"agree": 3, "disagree": 0}, "mean_difference": -4.17, "mean_absolute_difference_as_percent_of_the_mean_size": 5.2, "mean_absolute_difference_in_changes_between_members_as_percent_of_their_mean_size": 4.3}, "ωB97M(2) against ωB97M-V": {"on_each_member's_sign": {"agree": 3, "disagree": 0}, "on_each_pair's_order": {"agree": 3, "disagree": 0}, "mean_difference": 3.2, "mean_absolute_difference_as_percent_of_the_mean_size": 4.0, "mean_absolute_difference_in_changes_between_members_as_percent_of_their_mean_size": 1.4}, "CCSD(T) against ωB97M-V": {"on_each_member's_sign": {"agree": 3, "disagree": 0}, "on_each_pair's_order": {"agree": 3, "disagree": 0}, "mean_difference": -3.0, "mean_absolute_difference_as_percent_of_the_mean_size": 3.8, "mean_absolute_difference_in_changes_between_members_as_percent_of_their_mean_size": 0.6}}}, {"quantity": "the saddle point's enthalpy over the separate reactants at 298 K, in kJ/mol", "methods_and_checks": ["Single points, in Gaussian bases, on PBE0-D3(BJ) structures, with shared vibrational and spin–orbit terms. CCSD(T) is in a triple-zeta basis, with MP2's correction to quadruple zeta. A member may never have been made. The check that follows covers only the members that are marked as within it. A check on 9 measured activation energies (of β-hydride elimination from alkyls of B, Al and Ga, and of the decay of SiH4, Si2H6 and GeH4) missed its marks, as only 5 gave a saddle in PBE0. With ωB97M-V added for such saddles, 9 of the same cases give one, and ωB97M-V is off by a mean of 10 kJ/mol (6.3%), and most on Si2H6, whose saddle lies under its products. Its changes between like molecules are 83% off, and too few are clear for a verdict. Any complex of the two reactants isn't calculated here. Where a Lewis acid meets a base such as NH3 or H2O, the barrier from their complex can be higher by 100 kJ/mol or more."], "members": [{"member": "ScCp3", "ωB97M-V": 29.2, "PBE0-D3(BJ)": 16.0, "r²SCAN-D4": 10.7, "ωB97M(2)": 32.4, "CCSD(T)": 27.2}, {"member": "YCp3", "note": "In enthalpy the saddle lies below the separate products, so parting those takes more than this barrier.", "ωB97M-V": 68.8, "PBE0-D3(BJ)": 54.9, "r²SCAN-D4": 46.2, "ωB97M(2)": 70.9, "CCSD(T)": 66.8}, {"member": "LaCp3", "note": "In enthalpy the saddle lies below the separate products, so parting those takes more than this barrier.", "ωB97M-V": 93.0, "PBE0-D3(BJ)": 82.8, "r²SCAN-D4": 71.0, "ωB97M(2)": 94.6, "CCSD(T)": 90.5}], "agreement": {"margin": 4.0, "all methods": {"on_each_member's_sign": {"agree": 3, "disagree": 0}, "on_each_pair's_order": {"agree": 3, "disagree": 0}}, "PBE0-D3(BJ) against ωB97M-V": {"on_each_member's_sign": {"agree": 3, "disagree": 0}, "on_each_pair's_order": {"agree": 3, "disagree": 0}, "mean_difference": -12.4, "mean_absolute_difference_as_percent_of_the_mean_size": 19.5, "mean_absolute_difference_in_changes_between_members_as_percent_of_their_mean_size": 5.8}, "r²SCAN-D4 against ωB97M-V": {"on_each_member's_sign": {"agree": 3, "disagree": 0}, "on_each_pair's_order": {"agree": 3, "disagree": 0}, "mean_difference": -21.0, "mean_absolute_difference_as_percent_of_the_mean_size": 33.0, "mean_absolute_difference_in_changes_between_members_as_percent_of_their_mean_size": 6.4}, "ωB97M(2) against ωB97M-V": {"on_each_member's_sign": {"agree": 3, "disagree": 0}, "on_each_pair's_order": {"agree": 3, "disagree": 0}, "mean_difference": 2.3, "mean_absolute_difference_as_percent_of_the_mean_size": 3.6, "mean_absolute_difference_in_changes_between_members_as_percent_of_their_mean_size": 2.5}, "CCSD(T) against ωB97M-V": {"on_each_member's_sign": {"agree": 3, "disagree": 0}, "on_each_pair's_order": {"agree": 3, "disagree": 0}, "mean_difference": -2.17, "mean_absolute_difference_as_percent_of_the_mean_size": 3.4, "mean_absolute_difference_in_changes_between_members_as_percent_of_their_mean_size": 0.8}}}]}